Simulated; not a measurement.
{"material": "amorphous SiO₂/largely crystalline HfO₂ with an oxide layer of 75% Al and 25% Ce", "family": "dipole layers between amorphous silica and largely crystalline hafnia", "design": {"dopant": "Al", "codopant": "Ce", "share": 25}, "added_cations_1e14_per_cm2": {"Al": 5.44, "Ce": 1.81}, "method": "Learned potentials made this structure. NEP89 quenched the two films, and PET-MAD relaxed them, and then, with every mass set to 25 u, melted the middle of the stack at 5000 K, held it at 3200 K for 4.5 ps, cooled it to 1400 K in 9 ps and then to 100 K, and relaxed it. r²SCAN at 500 eV (PAW, Γ point, dipole correction) then relaxed it for up to 12 steps, towards 0.12 eV/Å. Atoms tagged 0 stayed where the potentials put them, and those tagged 2 moved as one body. The undoped stacks' and crystalline oxides' values were calculated beforehand in the DFT code, with the same PAW files. A threshold shift is the vacuum step of a blank, which is the same stack with a layer of HfO₂, less this stack's.", "check_against_measurements": "This method missed its check: for six elements, differences between mean shifts were 0.32 V off, where 0.25 was allowed and predicting no change gives 0.44. That supports a large change's direction, and not its size. The other quantities are unchecked. Measured with Al alone, in other stacks: +40 mV for each 10¹⁴/cm² (Suarez-Segovia et al., IEEE Electron Device Letters), and +0.12 V for 0.56 nm of its oxide (Zheng et al., IEEE Transactions on Electron Devices, 2022). No measured shift was compared for Ce.", "limits": "There is no silicon channel, gate metal or fixed charge, and the layer was put at the interface by hand. The potentials have no explicit long-range electrostatics. PET-MAD's energies favour large dipoles more than r²SCAN's do, so it probably exaggerates differences between layers. The slab's free faces can set its gap. The melt's height is fixed by an assumed volume for each oxide, which the added thickness mostly repeats.", "note": "This is one small glass. Its step scatters from glass to glass by 0.6 to 1.2 V, depending on the layer, so only the mean of many is a prediction. A state's shares are as the DFT code divides it among the atoms, and another division would give other shares.", "zero_of_the_shifts": "The blank only adds HfO₂ to HfO₂, which should shift nothing, yet its vacuum step lies 0.26 ± 0.05 V from that of the stack with no layer, for an unknown cause. So the zero of these shifts is unsure by about that much, and those from the blank were mostly more negative than the measured ones. This layer's mean shift is negative from the blank and positive from the stack with no layer, so the calculation doesn't show which way it moves a threshold.", "threshold_shift_of_all_cells_V": {"mean": -0.021, "standard_error": 0.073, "cells": 122, "mean_from_the_stack_with_no_layer": 0.248}, "r2SCAN": {"vacuum_step_hafnia_less_silica_eV": -1.409, "slab_gap_eV": 1.455, "highest_filled_state_shares": {"O": 0.95, "Si": 0.0, "Hf": 0.05, "Al": 0.0, "Ce": 0.0}, "lowest_empty_state_shares": {"O": 0.04, "Si": 0.0, "Hf": 0.0, "Al": 0.0, "Ce": 0.96}, "threshold_shift_V": 0.441, "largest_force_left_eV_per_angstrom": 0.116, "dopants": {"Al": {"effective_coordination_number": 4.23, "oxygen_bond_angstrom": 1.786, "share_of_its_oxygens_on_Si": 0.43, "share_of_its_oxygens_on_Hf": 0.62}, "Ce": {"effective_coordination_number": 4.76, "oxygen_bond_angstrom": 2.217, "share_of_its_oxygens_on_Si": 0.23, "share_of_its_oxygens_on_Hf": 0.85}}, "Si_O_Si_bridges": 42, "oxygens_on_one_Si": 12, "O_O_bonds": 0}, "structure_from_the_learned_potentials": {"cell_angstrom": [10.5, 10.5, 29.0], "elements": "O O O Si O O Si O O Si Si Si O O Si Si O Si O Si O Si Si Si O O Si O Si O O O Si Si O O Si O O Si O O Si O O O O O O O O O O Si O Si Si O O Si O O O O O O O O Si O O O O Hf Hf O O O O O O O O Hf Hf O O Hf O O O Hf O O O O Hf Hf O O O O Hf O Hf O O O Hf O Hf Hf O O O O O Hf Hf Hf O O O Hf Hf O O Hf O Hf O O O Hf O Hf O O O O Hf O Hf O Al O O O O O Al O O Al O Ce O Al O O O Al O Al Ce", "tags": "011011110011110001000010000011011101011110111101000011001110011110001010212112212221211212111111112222111222212212111221122122111222221121122211111111111111111111111", "positions_angstrom": [[9.99, 1.163, 5.486], [6.974, 0.543, 11.226], [8.845, 8.659, 15.058], [6.334, 0.602, 7.275], [0.04, 8.353, 9.398], [7.725, 6.91, 12.593], [6.539, 3.36, 12.687], [0.74, 9.569, 14.264], [8.33, 4.993, 7.978], [7.31, 4.896, 9.242], [9.676, 1.981, 9.231], [4.774, 8.061, 10.105], [9.374, 0.441, 9.752], [10.218, 2.77, 10.534], [10.016, 8.405, 7.866], [2.273, 7.023, 7.096], [2.165, 5.665, 6.198], [7.367, 7.46, 11.125], [5.89, 4.426, 8.562], [10.462, 2.546, 6.275], [2.137, 4.033, 8.267], [7.879, 7.685, 6.052], [4.446, 5.153, 11.361], [8.198, 4.75, 6.361], [9.816, 9.944, 7.365], [5.176, 10.099, 6.723], [4.969, 8.501, 6.945], [7.59, 0.715, 6.257], [6.186, 0.514, 12.641], [7.067, 6.409, 9.893], [8.616, 7.689, 7.49], [4.841, 10.084, 12.671], [9.15, 3.593, 11.464], [10.089, 8.528, 10.944], [2.608, 6.528, 8.621], [8.221, 4.397, 10.449], [9.007, 10.452, 6.04], [3.468, 4.349, 10.384], [4.431, 6.581, 10.632], [7.763, 0.713, 9.839], [2.359, 0.176, 12.45], [3.49, 7.952, 6.501], [10.45, 8.76, 15.44], [8.486, 8.562, 10.77], [8.021, 2.245, 9.194], [5.656, 2.024, 12.929], [8.546, 9.016, 5.289], [8.017, 2.786, 12.341], [6.987, 0.029, 8.64], [0.841, 7.789, 7.145], [8.214, 6.169, 5.518], [1.482, 3.083, 5.914], [3.583, 9.096, 10.56], [3.416, 9.534, 12.096], [6.249, 7.796, 6.207], [5.566, 3.624, 7.163], [2.323, 5.116, 9.464], [6.043, 8.418, 11.038], [0.275, 1.501, 13.28], [2.477, 4.132, 6.682], [10.492, 2.224, 7.857], [6.625, 4.284, 14.031], [6.216, 7.165, 14.704], [0.065, 9.878, 11.686], [0.264, 9.47, 16.891], [5.664, 2.043, 7.476], [4.088, 3.887, 6.535], [4.992, 8.235, 8.534], [0.806, 0.028, 12.933], [6.736, 4.058, 6.114], [1.179, 5.373, 10.531], [9.41, 3.754, 5.931], [3.569, 0.452, 21.698], [8.943, 0.423, 19.556], [2.156, 5.709, 22.182], [9.88, 4.513, 12.512], [2.237, 7.652, 18.038], [8.777, 2.21, 23.662], [8.779, 9.206, 23.663], [2.248, 5.631, 20.063], [1.041, 0.459, 21.897], [6.292, 3.96, 21.898], [0.719, 9.21, 23.709], [6.41, 9.22, 18.424], [10.073, 0.458, 23.29], [8.858, 5.839, 15.204], [9.646, 0.908, 15.822], [2.157, 9.209, 22.183], [1.37, 5.664, 13.714], [8.778, 5.71, 23.665], [2.487, 9.209, 20.032], [6.384, 5.811, 18.39], [7.516, 5.694, 20.068], [4.005, 0.175, 15.446], [7.697, 7.407, 18.074], [7.97, 2.152, 20.044], [7.747, 0.279, 15.784], [0.462, 5.372, 15.601], [8.82, 7.453, 21.705], [3.527, 9.206, 23.656], [8.821, 0.454, 21.706], [0.718, 2.21, 23.71], [3.388, 7.205, 19.499], [7.648, 9.206, 20.082], [7.865, 4.03, 15.804], [6.293, 0.461, 21.897], [3.568, 3.956, 21.699], [1.04, 3.959, 21.894], [4.82, 7.459, 23.284], [10.224, 9.06, 19.398], [7.409, 9.21, 22.19], [2.155, 2.21, 22.182], [3.961, 3.612, 15.203], [5.966, 2.209, 23.711], [5.258, 7.563, 18.777], [6.15, 5.117, 16.483], [10.203, 1.598, 18.541], [4.82, 0.458, 23.283], [10.073, 3.958, 23.288], [3.442, 1.959, 16.076], [2.292, 2.407, 20.043], [1.042, 7.458, 21.896], [6.294, 7.46, 21.899], [2.736, 4.081, 18.793], [4.82, 3.958, 23.283], [5.967, 5.708, 23.711], [3.715, 2.35, 17.978], [4.982, 5.29, 14.9], [3.629, 6.757, 15.195], [7.407, 2.21, 22.189], [3.526, 2.207, 23.653], [3.527, 5.71, 23.654], [0.72, 5.708, 23.709], [10.073, 7.458, 23.288], [10.085, 5.802, 19.305], [9.002, 7.406, 19.613], [3.57, 7.454, 21.698], [4.404, 5.214, 18.738], [6.952, 10.382, 13.913], [8.818, 3.957, 21.706], [7.408, 5.71, 22.191], [5.967, 9.211, 23.71], [3.278, 0.675, 19.492], [0.083, 7.377, 11.941], [7.985, 7.16, 14.334], [3.984, 5.489, 12.909], [5.801, 4.28, 11.56], [5.021, 10.466, 18.991], [9.886, 3.597, 15.35], [1.957, 0.199, 18.062], [2.808, 6.654, 13.646], [0.58, 7.302, 15.671], [1.456, 1.817, 15.939], [1.29, 9.048, 18.463], [3.151, 8.238, 13.042], [4.86, 8.863, 14.902], [1.534, 4.575, 17.212], [0.491, 0.788, 17.133], [7.93, 0.067, 17.871], [8.034, 4.322, 17.8], [6.258, 9.42, 16.416], [0.497, 5.724, 12.074], [7.204, 2.149, 15.774], [0.044, 2.065, 14.866], [9.295, 3.868, 19.46]]}, "structure_after_r2SCAN": {"cell_angstrom": [10.5, 10.5, 29.0], "elements": "O O O Si O O Si O O Si Si Si O O Si Si O Si O Si O Si Si Si O O Si O Si O O O Si Si O O Si O O Si O O Si O O O O O O O O O O Si O Si Si O O Si O O O O O O O O Si O O O O Hf Hf O O O O O O O O Hf Hf O O Hf O O O Hf O O O O Hf Hf O O O O Hf O Hf O O O Hf O Hf Hf O O O O O Hf Hf Hf O O O Hf Hf O O Hf O Hf O O O Hf O Hf O O O O Hf O Hf O Al O O O O O Al O O Al O Ce O Al O O O Al O Al Ce", "tags": "011011110011110001000010000011011101011110111101000011001110011110001010212112212221211212111111112222111222212212111221122122111222221121122211111111111111111111111", "positions_angstrom": [[9.99, 1.163, 5.486], [6.928, 0.642, 11.178], [8.831, 8.828, 14.931], [6.334, 0.602, 7.275], [0.039, 8.403, 9.401], [7.732, 6.958, 12.539], [6.525, 3.49, 12.644], [0.756, 9.748, 14.198], [8.33, 4.993, 7.978], [7.31, 4.896, 9.242], [9.662, 2.022, 9.222], [4.732, 8.105, 10.089], [9.352, 0.491, 9.732], [10.211, 2.807, 10.521], [10.016, 8.405, 7.866], [2.273, 7.023, 7.096], [2.165, 5.665, 6.198], [7.317, 7.478, 11.076], [5.89, 4.426, 8.562], [10.462, 2.546, 6.275], [2.137, 4.033, 8.267], [7.879, 7.685, 6.052], [4.409, 5.228, 11.333], [8.198, 4.75, 6.361], [9.816, 9.944, 7.365], [5.176, 10.099, 6.723], [4.969, 8.501, 6.945], [7.59, 0.715, 6.257], [6.104, 0.66, 12.563], [7.009, 6.414, 9.868], [8.616, 7.689, 7.49], [4.729, 10.278, 12.546], [9.165, 3.636, 11.466], [10.008, 8.579, 10.918], [2.608, 6.528, 8.621], [8.256, 4.47, 10.456], [9.007, 10.452, 6.04], [3.417, 4.38, 10.414], [4.342, 6.634, 10.581], [7.746, 0.776, 9.805], [2.219, 0.273, 12.22], [3.49, 7.952, 6.501], [10.43, 8.925, 15.336], [8.416, 8.575, 10.66], [8.006, 2.31, 9.168], [5.611, 2.174, 12.87], [8.546, 9.016, 5.289], [7.997, 2.872, 12.34], [6.987, 0.029, 8.64], [0.841, 7.789, 7.145], [8.214, 6.169, 5.518], [1.482, 3.083, 5.914], [3.546, 9.173, 10.46], [3.333, 9.666, 11.969], [6.249, 7.796, 6.207], [5.566, 3.624, 7.163], [2.292, 5.128, 9.455], [5.978, 8.426, 11.068], [0.208, 1.645, 13.17], [2.477, 4.132, 6.682], [10.492, 2.224, 7.857], [6.597, 4.445, 13.961], [6.206, 7.354, 14.603], [-0.155, 9.937, 11.722], [0.224, 9.628, 16.79], [5.664, 2.043, 7.476], [4.088, 3.887, 6.535], [4.992, 8.235, 8.534], [0.712, 0.159, 12.836], [6.736, 4.058, 6.114], [1.118, 5.411, 10.484], [9.41, 3.754, 5.931], [3.55, 0.635, 21.568], [8.918, 0.588, 19.427], [2.137, 5.892, 22.053], [9.913, 4.541, 12.516], [2.206, 7.836, 17.918], [8.758, 2.393, 23.533], [8.76, 9.389, 23.534], [2.22, 5.806, 19.932], [1.022, 0.642, 21.768], [6.273, 4.144, 21.768], [0.7, 9.393, 23.58], [6.37, 9.392, 18.296], [10.054, 0.642, 23.16], [8.837, 6.004, 15.142], [9.617, 1.058, 15.697], [2.138, 9.392, 22.054], [1.372, 5.779, 13.653], [8.759, 5.894, 23.536], [2.451, 9.389, 19.901], [6.357, 5.997, 18.284], [7.515, 5.887, 19.95], [4.017, 0.41, 15.308], [7.671, 7.588, 17.951], [7.964, 2.335, 19.917], [7.716, 0.434, 15.68], [0.437, 5.534, 15.52], [8.801, 7.636, 21.576], [3.508, 9.39, 23.526], [8.802, 0.637, 21.577], [0.7, 2.393, 23.581], [3.352, 7.387, 19.372], [7.615, 9.388, 19.953], [7.841, 4.192, 15.719], [6.274, 0.644, 21.768], [3.549, 4.139, 21.57], [1.021, 4.142, 21.765], [4.802, 7.642, 23.155], [10.193, 9.246, 19.287], [7.39, 9.393, 22.061], [2.136, 2.393, 22.053], [3.966, 3.817, 15.162], [5.948, 2.392, 23.582], [5.216, 7.739, 18.631], [6.156, 5.32, 16.392], [10.171, 1.754, 18.406], [4.801, 0.641, 23.154], [10.054, 4.141, 23.159], [3.399, 2.15, 15.966], [2.254, 2.586, 19.918], [1.023, 7.641, 21.767], [6.275, 7.644, 21.77], [2.746, 4.25, 18.692], [4.802, 4.142, 23.154], [5.948, 5.892, 23.582], [3.698, 2.506, 17.866], [4.974, 5.495, 14.827], [3.623, 6.965, 15.104], [7.388, 2.393, 22.06], [3.507, 2.39, 23.524], [3.508, 5.893, 23.525], [0.701, 5.891, 23.58], [10.054, 7.641, 23.159], [10.048, 5.991, 19.126], [8.968, 7.589, 19.482], [3.551, 7.638, 21.569], [4.4, 5.383, 18.638], [6.838, 10.494, 13.834], [8.799, 4.14, 21.577], [7.389, 5.893, 22.062], [5.948, 9.394, 23.581], [3.249, 0.855, 19.36], [0.038, 7.44, 11.913], [7.978, 7.315, 14.253], [3.975, 5.631, 12.871], [5.791, 4.393, 11.505], [4.992, 10.638, 18.878], [9.854, 3.754, 15.301], [1.934, 0.374, 17.924], [2.782, 6.81, 13.577], [0.563, 7.466, 15.543], [1.42, 1.987, 15.805], [1.26, 9.231, 18.346], [3.102, 8.394, 12.954], [4.836, 9.053, 14.756], [1.527, 4.733, 17.119], [0.461, 0.952, 16.998], [7.893, 0.242, 17.748], [8.006, 4.461, 17.717], [6.207, 9.592, 16.299], [0.469, 5.789, 12.03], [7.196, 2.305, 15.642], [-0.001, 2.238, 14.751], [9.281, 4.041, 19.351]]}, "run_times": ["melt and quench of 2 cells with the learned potential PET-MAD, 64 runs (165 atoms): 2,062 to 5,563 s each on 4 vCPUs (AMD EPYC, Intel Xeon).", "r²SCAN relaxation, 128 runs (165 atoms): 349 to 7,947 s each on 16 vCPUs (AMD EPYC, Intel Xeon).", "HSE06 single point, 4 runs (165 atoms): 695 to 924 s each on 16 vCPUs (AMD EPYC)."]}